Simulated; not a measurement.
{"formula": "Co3Pt2Ga8", "space_group": "Cmmm", "property": "electric field gradients and quadrupole couplings", "method": {"name": "r²SCAN", "program": "dft", "known_error": "These runs use the DFT code's usual PAW data, as the ground state did."}, "notes": ["The gradients are for atoms at rest. Vzz is the tensor's principal value of largest size. A coupling is the size of eQVzz/h, for the isotope's tabulated quadrupole moment Q (Stone, IAEA, INDC(NDS)-0833, 2021). A site's number counts its element's sites in the structure's order.", "Spin–orbit coupling is left out, which can move the gradients at and beside Pt. In our tests it moved some heavy elements' by next to nothing, and Bi's in Bi₂Se₃ by over half.", "We haven't compared a gradient at Pt with measurement, so the known error doesn't cover it.", "The gradients are those of the magnetic state, whose order, uneven filling of the orbitals or slight distortion can give a site a gradient or an asymmetry that the structure's symmetry forbids. Where it makes a site's atoms differ, the largest is given. An NQR line leaves out the hyperfine field of that order, which would split it.", "The remaining notes are on the crystal's structure and ground state.", "r²SCAN puts the magnetic metals Cr, Fe and Co too low in energy beside many of their compounds, so one that has been made can seem unstable, most of all where that element is among its competing phases."], "caution": "Some of these results are doubtful; see the notes after them.", "structure": {"cell": {"a": 8.04, "b": 11.873, "c": 4.055}, "sites": [["Co", "2a", 0, 0, 0], ["Co", "4h", 0.2406, 0, 0.5], ["Pt", "4i", 0, 0.2462, 0], ["Ga", "4j", 0, 0.1212, 0.5], ["Ga", "4j", 0, 0.3889, 0.5], ["Ga", "8p", 0.238, 0.386, 0]], "relaxed_in": "r²SCAN", "starting_structure": "a calculated one from the Alexandria database"}, "values": {"sites": {"Co1": {"Vzz_1e21_V_per_m2": 2.76, "asymmetry": 0.24, "isotope": "59Co", "quadrupole_coupling_size_MHz": 28.0, "highest_NQR_line_MHz": 5.97}, "Co2": {"Vzz_1e21_V_per_m2": null}, "Pt": {"Vzz_1e21_V_per_m2": -7.38, "asymmetry": 0.21, "Vzz_axis": "along b"}, "Ga1": {"Vzz_1e21_V_per_m2": -3.46, "asymmetry": 0.67, "isotope": "69Ga", "quadrupole_coupling_size_MHz": 14.3, "highest_NQR_line_MHz": 7.67}, "Ga2": {"Vzz_1e21_V_per_m2": -5.65, "asymmetry": 0.75, "isotope": "69Ga", "quadrupole_coupling_size_MHz": 23.4, "highest_NQR_line_MHz": 12.7}, "Ga3": {"Vzz_1e21_V_per_m2": 5.95, "asymmetry": 0.35, "isotope": "69Ga", "quadrupole_coupling_size_MHz": 24.6, "highest_NQR_line_MHz": 12.5}}}, "ground_state": {"method": "r²SCAN", "program": "dft", "energy_above_hull_meV_per_atom": 44, "magnetic_order": "ferrimagnetic", "kind_of_order_is_decided_in_this_method": false}, "notes_on_the_results": {"notes": ["In 10²¹ V/m², Vzz comes out as −0.25 (asymmetry 0.69) at Co2. That isn't given as a value, since it changes much with the k-points.", "By Löwdin's projections in the DFT code, Pt's d orbitals hold 9.01 electrons, and dxy + dx²−y² − (dxz + dyz)/2 − dz² is +0.06, with z along the axis of Vzz. These counts move charge from anions to cations, so they compare only between sites with like neighbours, and to about 0.03 electron. A positive imbalance makes Vzz more positive, but uneven p orbitals, which aren't counted, often outweigh it.", "The gradient at Pt is what is left of large parts that cancel.", "At Co1, Ga1, Ga2 and Ga3, a coarser mesh of k-points may change the gradient by up to a quarter, or by 0.04 × 10²¹ V/m² where it is small.", "The remaining notes are on the crystal's structure and ground state.", "DFT often gives a metal weak moments that the real one lacks, so this one's may not be real."]}, "run_times": {"this_property": ["r²SCAN single point with electric field gradients (13 atoms, 960 k-points, spin-polarised): 91 s on 16 vCPUs (Intel Xeon).", "r²SCAN single point with electric field gradients on a coarser k-mesh as a check (13 atoms, 432 k-points, spin-polarised): 3.1 min on 4 vCPUs (Intel Xeon).", "r²SCAN single point (13 atoms, 432 k-points, spin-polarised): 87 s on 16 vCPUs (AMD EPYC).", "Together these used 60 vCPU-minutes."]}}